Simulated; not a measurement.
{"formula": "As4O5Cl2", "space_group": "P2_1/c", "property": "electric field gradients and quadrupole couplings", "method": {"name": "r²SCAN+rVV10", "program": "dft", "known_error": "In our tests on 74 crystals, 83 quadrupole couplings of various elements lay typically 10% from the measured ones, and within 25% four times in five, though small ones can be far off."}, "notes": ["The gradients are for atoms at rest. Vzz is the tensor's principal value of largest size. A coupling is the size of eQVzz/h, for the isotope's tabulated quadrupole moment Q (Stone, IAEA, INDC(NDS)-0833, 2021). A site's number counts its element's sites in the structure's order.", "The remaining notes are on the crystal's structure and ground state.", "The gap in r²SCAN+rVV10 is typically 20 to 30% too narrow, by our tests."], "caution": "The crystal's structure or ground state is in some doubt; see the notes after the results.", "structure": {"cell": {"a": 6.266, "b": 5.167, "c": 12.746, "beta": 103.37}, "sites": [["As", "4e", 0.1413, 0.2256, 0.0924], ["As", "4e", 0.2546, 0.5889, 0.82], ["O", "2a", 0, 0, 0], ["O", "4e", 0.0773, 0.5457, 0.9099], ["O", "4e", 0.0778, 0.0688, 0.2103], ["Cl", "4e", 0.4634, 0.2631, 0.3857]], "relaxed_in": "r²SCAN+rVV10", "starting_structure": "a guess, made by putting other elements into another crystal's structure, and relaxing or resizing it with learned potentials"}, "values": {"sites": {"As1": {"Vzz_1e21_V_per_m2": -26.3, "asymmetry": 0.19, "isotope": "75As", "quadrupole_coupling_size_MHz": 198, "highest_NQR_line_MHz": 99.6}, "As2": {"Vzz_1e21_V_per_m2": -25.4, "asymmetry": 0.49, "isotope": "75As", "quadrupole_coupling_size_MHz": 191, "highest_NQR_line_MHz": 99.3}, "O1": {"Vzz_1e21_V_per_m2": 16.2, "asymmetry": 0.13, "isotope": "17O", "quadrupole_coupling_size_MHz": 10.0, "highest_NQR_line_MHz": 3.0}, "O2": {"Vzz_1e21_V_per_m2": 12.2, "asymmetry": 0.69, "isotope": "17O", "quadrupole_coupling_size_MHz": 7.55, "highest_NQR_line_MHz": 2.1}, "O3": {"Vzz_1e21_V_per_m2": 11.5, "asymmetry": 0.72, "isotope": "17O", "quadrupole_coupling_size_MHz": 7.1, "highest_NQR_line_MHz": 1.97}, "Cl": {"Vzz_1e21_V_per_m2": 19.9, "asymmetry": 0.18, "Vzz_axis": "towards a neighbouring As", "isotope": "35Cl", "quadrupole_coupling_size_MHz": 39.3, "highest_NQR_line_MHz": 19.8}}}, "ground_state": {"method": "r²SCAN+rVV10", "program": "dft", "energy_above_hull_meV_per_atom": 23, "magnetic_order": "none"}, "notes_on_the_results": {"notes": ["By Löwdin's projections, Cl's p orbital along the axis of Vzz holds 1.54 electrons, and the two across it 1.93 each on average. These counts move charge from anions to cations, so they compare only between sites with like neighbours, and to about 0.03 electron. In our tests such counts followed large changes of a gradient, but not always those of about 10%.", "The remaining notes are on the crystal's structure and ground state.", "The crystal's relaxation moved far from the starting structure."]}, "run_times": {"this_property": ["r²SCAN+rVV10 single point with electric field gradients (22 atoms, 100 k-points): 17 s on 16 vCPUs (Intel Xeon).", "r²SCAN+rVV10 single point (22 atoms, 100 k-points): 18 s on 16 vCPUs (Intel Xeon).", "Together these used 9.3 vCPU-minutes."]}}